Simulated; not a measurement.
{"formula": "C9H7CrNO3", "space_group": "P-1", "property": "Bader charges", "method": {"name": "r²SCAN+rVV10, with Bader's analysis of the density", "program": "our DFT code", "known_error": "In our tests on over 100 crystals, our DFT code's and VASP's mean charges of an element differed by 0.01 e in the median, and by about 0.3 e at most, in perchlorates, where our DFT code's match a calculation with all the electrons."}, "notes": ["Sites are numbered by element in the order of the structure's list, and are given only where an element's atoms differ by 0.05 e or more.", "A Bader charge is not an oxidation state: in a salt it's usually smaller, and in an alloy it also counts how the atoms share the space.", "Our own script averages the atoms' charges, and gives any maximum of the density on a bond between two like atoms of a non-metal or metalloid to those atoms.", "The remaining notes are on the crystal's structure and ground state.", "In a crystal of molecules, the gap in r²SCAN+rVV10 was typically 35 to 45% narrower than by G₀W₀ in our tests."], "structure": {"cell": {"a": 6.914, "b": 7.149, "c": 9.278, "alpha": 82.63, "beta": 84.5, "gamma": 70.52}, "sites": [["N", "2i", 0.0516, 0.2595, 0.2802], ["H", "2i", 0.0273, 0.3428, 0.1832], ["H", "2i", 0.0563, 0.3287, 0.3673], ["H", "2i", 0.1276, 0.0499, 0.0522], ["H", "2i", 0.2131, 0.0124, 0.5101], ["H", "2i", 0.2492, 0.6811, 0.0651], ["H", "2i", 0.3343, 0.6463, 0.5228], ["H", "2i", 0.3448, 0.474, 0.3008], ["Cr", "2i", 0.4803, 0.8324, 0.2489], ["C", "2i", 0.1388, 0.0604, 0.2837], ["C", "2i", 0.1655, 0.9617, 0.1557], ["C", "2i", 0.2146, 0.9413, 0.4139], ["C", "2i", 0.2337, 0.7524, 0.1636], ["C", "2i", 0.2838, 0.7318, 0.4203], ["C", "2i", 0.2886, 0.6348, 0.2967], ["C", "2i", 0.3071, 0.2764, 0.6374], ["C", "2i", 0.344, 0.2926, 0.8918], ["C", "2i", 0.4369, 0.949, 0.7919], ["O", "2i", 0.1633, 0.3489, 0.5678], ["O", "2i", 0.2224, 0.3818, 0.9756], ["O", "2i", 0.3807, 0.8113, 0.8142]], "relaxed_in": "r²SCAN+rVV10", "starting_structure": "a measured one from the Crystallography Open Database"}, "values": {"mean_charges_e": {"N": -1.28, "H": 0.21, "Cr": 1.19, "C": 0.27, "O": -1.25}, "charges_of_unlike_sites_e": {"H1": 0.46, "H2": 0.48, "H3": 0.09, "H4": 0.1, "H5": 0.12, "H6": 0.09, "H7": 0.1, "C1": 0.52, "C2": -0.13, "C3": -0.13, "C4": -0.11, "C5": -0.11, "C6": -0.1, "C7": 0.8, "C8": 0.83, "C9": 0.84}, "mean_basin_volumes_Å3": {"N": 16.6, "H": 5.3, "Cr": 9.1, "C": 10.3, "O": 19.1}}, "ground_state": {"method": "r²SCAN+rVV10", "program": "our DFT code", "energy_above_hull_meV_per_atom": 322, "magnetic_order": "none"}, "notes_on_the_results": {"notes": ["The remaining notes are on the crystal's structure and ground state.", "Its volume ends 6% smaller than in the measured structure from which it began. The calculation leaves out thermal and zero-point expansion."]}, "run_times": {"this_property": ["Our DFT code, r²SCAN+rVV10 single point with Bader charges (42 atoms, 100 k-points): 34 s on 16 vCPUs (AMD EPYC)."]}}